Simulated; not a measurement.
{"material": "amorphous Be₀.₆Hf₀.₄O₁.₄ on Ge", "family": "amorphous insulators on silicon, germanium and other cubic channels", "design": {"channel": "Ge", "host": "Be", "guest": "Hf", "share": 0.4, "nitrogen": 0}, "what": "one periodic stack of amorphous Be₀.₆Hf₀.₄O₁.₄ and Ge(001), with two interfaces", "formula": "Be36Hf24Ge88O100", "method": "A stack is periodic, with two abrupt interfaces on Ge(001), and has no native oxide, interlayer, hydrogen or fixed charge. The insulator has just enough extra anions to take the electrons of the faces' cut bonds. The insulator was melted and quenched between the faces by the learned potential PET-MAD, with every mass set to 25 u, under restraints that keep the channel whole, its back bonds free of anions, the anions apart and the film unpolarised. Then r²SCAN relaxed it for up to about eight steps at one k-point, with the channel's inner planes held, and lined up the two sides by the potentials at their atoms. The insulator's edges are medians over 6 cells of the glass alone, which PET-MAD quenched and r²SCAN relaxed. They are from PBE0 with 1/ε∞ of exact exchange, in one snapshot of PET-MAD's zero-point and 300 K vibrations. The channel's edges are HSE06's at r²SCAN's lattice, with the valence edge raised as spin–orbit coupling raises r²SCAN's. The code is our DFT code, but for the channel's lattice and spin–orbit shift and the glass's ε∞, which are VASP's.", "check_against_measurements": {"summary": "This method failed its check, against internal photoemission from one group on 12 channels and photoemission from seven groups on silicon. Between channels, a change in the insulator's conduction edge over the channel's valence edge was 0.68 eV off (root mean square), where 0.5 was allowed and predicting no change gives 0.70. A change of insulator was 0.69 eV off for electrons, against 0.64, and 0.87 for holes, against 0.92. Without silica, both were about twice as far off as predicting no change. Against internal photoemission, the conduction edges of insulators other than silica lay 0.5 eV too low on silicon, on average, and 0.5 eV too high on germanium. Barriers for holes were 0.7 eV too high on average, and Al₂O₃'s and HfO₂'s on silicon 0.9 to 2.3 eV too high. Nine of the alloy channels weren't compared, SiGe among them. The channel's gap, which the barrier for electrons subtracts, is unchecked, as are the density, the permittivity and the bonds.", "properties": {}}, "caveats": ["The potential feels no long-range field, and it sets where the ions near the interface end up, and so the interface's dipole. Melting eight pairs again in r²SCAN moved their mean barriers by up to 0.7 eV, and the standard errors leave that out.", "A stack has a gap if r²SCAN gives it over 0.3 eV at its one k-point. The others are averaged in, and the mean is unsound if they are the majority.", "By our own rule, a cell is partly crystallised if its cations' strongest Bragg peak is over half a perfect crystal's. Glassy ones have 0.15 to 0.4 of it, and some lie between.", "The hybrid's gaps of these glasses can miss those of real films by about 2 eV either way. Silica's is 9.9 eV against a measured 8.9 (Afanas'ev and Stesmans, 2000)."], "this_stack": {"electron_barrier_ev": 3.289, "hole_barrier_ev": 3.046, "r2scan_gap_at_one_k_point_ev": 0.748}, "mean_of_all_stacks": {"electron_barrier_ev": 3.262, "hole_barrier_ev": 3.072, "percent_with_a_gap": 90.0}, "partly_crystallised": false, "strongest_bragg_peak_of_the_cations": 0.181, "mean_atom_of_the_channel_faces": {"bonds_to_insulator_anions": 2.0, "bonds_to_insulator_cations": 0.0, "bonds_along_the_face": 0.0, "share_with_under_four_bonds": 0.0}, "largest_force_left_ev_angstrom": 0.103, "quench_ps": 15.0, "structure_from_learned_potential": {"lattice_angstrom": [[11.361, 0.0, 0.0], [0.0, 11.361, 0.0], [0.0, 0.0, 29.679]], "sites_fractional": [["Ge", 0.9979, 0.9694, 0.4803], ["Ge", 0.2558, 0.2372, 0.4738], ["Ge", 0.9995, 0.4713, 0.474], ["Ge", 0.2987, 0.7989, 0.4738], ["Ge", 0.5002, 0.0112, 0.4728], ["Ge", 0.7799, 0.2555, 0.4889], ["Ge", 0.511, 0.5091, 0.495], ["Ge", 0.7912, 0.7354, 0.4911], ["Ge", 0.1359, 0.3655, 0.4265], ["Ge", 0.3847, 0.1293, 0.4227], ["Ge", 0.134, 0.8743, 0.4279], ["Ge", 0.4036, 0.6361, 0.4335], ["Ge", 0.6254, 0.3688, 0.441], ["Ge", 0.8833, 0.1201, 0.4358], ["Ge", 0.6376, 0.8654, 0.4392], ["Ge", 0.8833, 0.6179, 0.4311], ["Ge", 0.9994, 0.246, 0.3831], ["Ge", 0.2511, 0.0038, 0.3808], ["Ge", 0.0032, 0.7482, 0.3829], ["Ge", 0.2598, 0.509, 0.3857], ["Ge", 0.5107, 0.2592, 0.3825], ["Ge", 0.7524, 0.9982, 0.3875], ["Ge", 0.5145, 0.7584, 0.3828], ["Ge", 0.7458, 0.4959, 0.3868], ["Ge", 0.125, 0.125, 0.3349], ["Ge", 0.375, 0.375, 0.3349], ["Ge", 0.125, 0.625, 0.3349], ["Ge", 0.375, 0.875, 0.3349], ["Ge", 0.625, 0.125, 0.3349], ["Ge", 0.875, 0.375, 0.3349], ["Ge", 0.625, 0.625, 0.3349], ["Ge", 0.875, 0.875, 0.3349], ["Ge", 0.0, 0.0, 0.2871], ["Ge", 0.25, 0.25, 0.2871], ["Ge", 0.0, 0.5, 0.2871], ["Ge", 0.25, 0.75, 0.2871], ["Ge", 0.5, 0.0, 0.2871], ["Ge", 0.75, 0.25, 0.2871], ["Ge", 0.5, 0.5, 0.2871], ["Ge", 0.75, 0.75, 0.2871], ["Ge", 0.125, 0.375, 0.2392], ["Ge", 0.375, 0.125, 0.2392], ["Ge", 0.125, 0.875, 0.2392], ["Ge", 0.375, 0.625, 0.2392], ["Ge", 0.625, 0.375, 0.2392], ["Ge", 0.875, 0.125, 0.2392], ["Ge", 0.625, 0.875, 0.2392], ["Ge", 0.875, 0.625, 0.2392], ["Ge", 0.0, 0.25, 0.1914], ["Ge", 0.25, 0.0, 0.1914], ["Ge", 0.0, 0.75, 0.1914], ["Ge", 0.25, 0.5, 0.1914], ["Ge", 0.5, 0.25, 0.1914], ["Ge", 0.75, 0.0, 0.1914], ["Ge", 0.5, 0.75, 0.1914], ["Ge", 0.75, 0.5, 0.1914], ["Ge", 0.125, 0.125, 0.1435], ["Ge", 0.375, 0.375, 0.1435], ["Ge", 0.125, 0.625, 0.1435], ["Ge", 0.375, 0.875, 0.1435], ["Ge", 0.625, 0.125, 0.1435], ["Ge", 0.875, 0.375, 0.1435], ["Ge", 0.625, 0.625, 0.1435], ["Ge", 0.875, 0.875, 0.1435], ["Ge", 0.9998, 0.999, 0.0934], ["Ge", 0.2439, 0.2594, 0.0958], ["Ge", 0.0018, 0.4985, 0.0942], ["Ge", 0.2479, 0.7546, 0.0974], ["Ge", 0.4973, 0.0004, 0.0975], ["Ge", 0.749, 0.2556, 0.0918], ["Ge", 0.5016, 0.498, 0.0959], ["Ge", 0.7438, 0.7566, 0.0947], ["Ge", 0.1265, 0.3777, 0.0416], ["Ge", 0.3758, 0.1339, 0.055], ["Ge", 0.1366, 0.8814, 0.0467], ["Ge", 0.3656, 0.619, 0.0542], ["Ge", 0.6268, 0.3913, 0.0427], ["Ge", 0.8746, 0.124, 0.0441], ["Ge", 0.6118, 0.8792, 0.0463], ["Ge", 0.8811, 0.6376, 0.0516], ["Ge", 0.0212, 0.2271, 0.996], ["Ge", 0.2458, 0.0337, 0.0029], ["Ge", 0.0247, 0.7384, 0.0038], ["Ge", 0.2356, 0.5322, 0.9966], ["Ge", 0.5056, 0.2404, 0.0052], ["Ge", 0.7161, 0.0247, 0.9997], ["Ge", 0.469, 0.75, 0.0048], ["Ge", 0.7762, 0.5143, 0.9992], ["O", 0.5129, 0.7321, 0.7741], ["Hf", 0.3975, 0.6598, 0.9116], ["O", 0.0307, 0.7265, 0.5653], ["O", 0.2348, 0.2613, 0.7903], ["O", 0.8959, 0.8513, 0.5019], ["O", 0.6341, 0.1727, 0.8059], ["Hf", 0.994, 0.9621, 0.7687], ["O", 0.554, 0.0492, 0.6449], ["Hf", 0.5442, 0.0988, 0.7065], ["O", 0.9721, 0.2748, 0.5797], ["O", 0.181, 0.1391, 0.6001], ["Be", 0.0926, 0.1342, 0.7153], ["Be", 0.9315, 0.9807, 0.6307], ["Hf", 0.4504, 0.9145, 0.78], ["O", 0.6678, 0.4022, 0.8206], ["Be", 0.7826, 0.1911, 0.6584], ["Hf", 0.8408, 0.3596, 0.8367], ["Be", 0.6332, 0.1242, 0.5504], ["Be", 0.521, 0.1564, 0.8353], ["Be", 0.4394, 0.7128, 0.6335], ["O", 0.8972, 0.4915, 0.5875], ["O", 0.8785, 0.7011, 0.6587], ["Be", 0.9693, 0.8519, 0.5557], ["O", 0.5185, 0.5782, 0.8669], ["O", 0.2544, 0.744, 0.5256], ["O", 0.392, 0.0559, 0.74], ["O", 0.2829, 0.8768, 0.8097], ["Be", 0.9038, 0.3682, 0.9372], ["O", 0.56, 0.2158, 0.5862], ["Be", 0.287, 0.8232, 0.8584], ["Be", 0.2767, 0.9942, 0.7188], ["O", 0.2975, 0.6843, 0.8587], ["Hf", 0.9045, 0.4525, 0.732], ["Hf", 0.597, 0.9306, 0.8912], ["O", 0.2452, 0.6283, 0.5919], ["O", 0.9834, 0.2559, 0.9378], ["O", 0.8525, 0.1905, 0.8549], ["Be", 0.967, 0.6088, 0.5586], ["O", 0.4186, 0.848, 0.8943], ["O", 0.9652, 0.1133, 0.7284], ["O", 0.5279, 0.0896, 0.8967], ["O", 0.605, 0.4662, 0.5395], ["O", 0.135, 0.126, 0.9802], ["O", 0.0366, 0.3198, 0.8483], ["O", 0.9253, 0.4838, 0.8022], ["O", 0.8724, 0.3996, 0.9854], ["Hf", 0.9605, 0.671, 0.8043], ["O", 0.5401, 0.4304, 0.6655], ["Hf", 0.5184, 0.9108, 0.6018], ["O", 0.6131, 0.6457, 0.6973], ["O", 0.8355, 0.2942, 0.7673], ["Be", 0.4669, 0.1407, 0.6147], ["O", 0.4079, 0.4278, 0.6013], ["O", 0.7772, 0.676, 0.8066], ["O", 0.1306, 0.5766, 0.6708], ["O", 0.5071, 0.4747, 0.7664], ["Be", 0.8427, 0.1583, 0.7452], ["O", 0.163, 0.038, 0.7459], ["O", 0.6163, 0.1401, 0.9866], ["O", 0.6529, 0.9844, 0.5653], ["O", 0.3241, 0.4069, 0.6893], ["O", 0.5048, 0.2642, 0.7271], ["O", 0.884, 0.9107, 0.59], ["Hf", 0.2662, 0.455, 0.5646], ["O", 0.2577, 0.9918, 0.6663], ["O", 0.026, 0.9091, 0.6604], ["O", 0.6633, 0.7565, 0.8934], ["Be", 0.6658, 0.6787, 0.9349], ["O", 0.4467, 0.8305, 0.6583], ["Hf", 0.592, 0.3846, 0.6006], ["Be", 0.3167, 0.8851, 0.9306], ["O", 0.4572, 0.7415, 0.5826], ["Hf", 0.0364, 0.7305, 0.6882], ["Be", 0.3537, 0.6777, 0.5563], ["O", 0.1135, 0.6226, 0.9811], ["O", 0.9746, 0.8457, 0.8254], ["O", 0.295, 0.6551, 0.7653], ["O", 0.4013, 0.0378, 0.5825], ["O", 0.3049, 0.4723, 0.8252], ["O", 0.0534, 0.5002, 0.5307], ["Be", 0.7425, 0.955, 0.7539], ["Hf", 0.7396, 0.767, 0.6841], ["O", 0.3443, 0.7802, 0.9683], ["O", 0.8165, 0.6507, 0.5423], ["O", 0.186, 0.1175, 0.4995], ["O", 0.0872, 0.8022, 0.7514], ["Be", 0.8778, 0.3963, 0.6275], ["O", 0.8646, 0.4436, 0.8969], ["O", 0.9455, 0.6248, 0.7363], ["Be", 0.818, 0.0032, 0.9051], ["O", 0.4096, 0.2666, 0.9591], ["Hf", 0.6526, 0.3281, 0.7555], ["Be", 0.6505, 0.5194, 0.6742], ["Be", 0.2522, 0.1353, 0.6509], ["O", 0.6944, 0.5351, 0.6218], ["O", 0.161, 0.3699, 0.6087], ["O", 0.2915, 0.3321, 0.5186], ["Be", 0.1601, 0.9018, 0.6423], ["O", 0.8285, 0.8674, 0.7313], ["Be", 0.7804, 0.568, 0.5845], ["Hf", 0.4737, 0.4321, 0.8313], ["O", 0.9558, 0.3972, 0.6703], ["O", 0.816, 0.047, 0.7811], ["O", 0.7647, 0.1939, 0.5436], ["O", 0.3821, 0.6121, 0.6627], ["O", 0.7729, 0.6024, 0.947], ["Be", 0.9545, 0.3956, 0.5535], ["O", 0.9454, 0.6692, 0.8798], ["O", 0.4516, 0.2731, 0.8574], ["O", 0.3879, 0.1934, 0.656], ["Be", 0.237, 0.789, 0.7636], ["Hf", 0.1382, 0.4075, 0.8056], ["Be", 0.8514, 0.2047, 0.5897], ["Be", 0.7523, 0.9231, 0.5924], ["Be", 0.2371, 0.6439, 0.6468], ["Hf", 0.4449, 0.6134, 0.7318], ["O", 0.2085, 0.7747, 0.6641], ["Be", 0.8701, 0.5805, 0.9059], ["O", 0.1189, 0.5894, 0.8147], ["O", 0.0597, 0.9581, 0.5344], ["O", 0.3175, 0.5326, 0.9457], ["O", 0.1938, 0.8601, 0.899], ["O", 0.6083, 0.9571, 0.741], ["O", 0.384, 0.5579, 0.5263], ["O", 0.3765, 0.9269, 0.4998], ["Hf", 0.0202, 0.8348, 0.8936], ["O", 0.7233, 0.1768, 0.7078], ["O", 0.7331, 0.9628, 0.945], ["Hf", 0.3754, 0.1632, 0.9076], ["O", 0.3273, 0.0149, 0.9511], ["Hf", 0.146, 0.394, 0.6779], ["O", 0.5703, 0.1223, 0.5023], ["O", 0.1594, 0.2113, 0.6824], ["Hf", 0.2443, 0.1003, 0.8061], ["O", 0.5472, 0.6707, 0.9608], ["O", 0.7393, 0.0044, 0.8641], ["Hf", 0.0262, 0.1565, 0.8765], ["Be", 0.4086, 0.2978, 0.6901], ["O", 0.4164, 0.0628, 0.8242], ["Be", 0.166, 0.7498, 0.569], ["O", 0.7309, 0.4507, 0.7148], ["O", 0.0638, 0.0618, 0.8204], ["O", 0.7705, 0.3035, 0.6248], ["O", 0.2153, 0.1472, 0.8762], ["Hf", 0.2344, 0.0211, 0.5556], ["Be", 0.0995, 0.249, 0.5957], ["Be", 0.2578, 0.6097, 0.8159], ["O", 0.9535, 0.0026, 0.9039], ["O", 0.323, 0.8577, 0.7303], ["O", 0.1962, 0.8781, 0.5912], ["O", 0.8616, 0.1056, 0.6313], ["Be", 0.3214, 0.8558, 0.6769], ["O", 0.8925, 0.371, 0.5025], ["O", 0.5802, 0.8771, 0.8275], ["Hf", 0.6239, 0.703, 0.8282], ["Be", 0.4089, 0.4721, 0.6528], ["Be", 0.7539, 0.1032, 0.826], ["O", 0.6832, 0.8507, 0.6305], ["O", 0.9667, 0.8079, 0.957], ["O", 0.0811, 0.4004, 0.7423]]}, "structure_after_r2scan": {"lattice_angstrom": [[11.361, 0.0, 0.0], [0.0, 11.361, 0.0], [0.0, 0.0, 29.679]], "sites_fractional": [["Ge", 0.9895, 0.9654, 0.478], ["Ge", 0.2472, 0.2277, 0.4718], ["Ge", 0.9955, 0.466, 0.4729], ["Ge", 0.2912, 0.7945, 0.472], ["Ge", 0.4937, 0.0052, 0.4716], ["Ge", 0.7715, 0.253, 0.4871], ["Ge", 0.5029, 0.5024, 0.4945], ["Ge", 0.7735, 0.7389, 0.4883], ["Ge", 0.1324, 0.362, 0.4258], ["Ge", 0.3803, 0.1246, 0.4221], ["Ge", 0.1279, 0.8724, 0.4272], ["Ge", 0.4036, 0.6369, 0.4338], ["Ge", 0.6178, 0.3639, 0.4409], ["Ge", 0.8775, 0.1188, 0.4357], ["Ge", 0.6327, 0.8638, 0.4383], ["Ge", 0.8769, 0.6157, 0.4327], ["Ge", 0.9957, 0.2432, 0.3822], ["Ge", 0.2472, 0.0005, 0.38], ["Ge", 0.9991, 0.7441, 0.3829], ["Ge", 0.2592, 0.507, 0.3856], ["Ge", 0.5063, 0.2548, 0.3816], ["Ge", 0.7495, 0.9966, 0.3864], ["Ge", 0.5119, 0.757, 0.3817], ["Ge", 0.7424, 0.4924, 0.3865], ["Ge", 0.125, 0.125, 0.3349], ["Ge", 0.375, 0.375, 0.3349], ["Ge", 0.125, 0.625, 0.3349], ["Ge", 0.375, 0.875, 0.3349], ["Ge", 0.625, 0.125, 0.3349], ["Ge", 0.875, 0.375, 0.3349], ["Ge", 0.625, 0.625, 0.3349], ["Ge", 0.875, 0.875, 0.3349], ["Ge", 0.0, 0.0, 0.2871], ["Ge", 0.25, 0.25, 0.2871], ["Ge", 0.0, 0.5, 0.2871], ["Ge", 0.25, 0.75, 0.2871], ["Ge", 0.5, 0.0, 0.2871], ["Ge", 0.75, 0.25, 0.2871], ["Ge", 0.5, 0.5, 0.2871], ["Ge", 0.75, 0.75, 0.2871], ["Ge", 0.125, 0.375, 0.2392], ["Ge", 0.375, 0.125, 0.2392], ["Ge", 0.125, 0.875, 0.2392], ["Ge", 0.375, 0.625, 0.2392], ["Ge", 0.625, 0.375, 0.2392], ["Ge", 0.875, 0.125, 0.2392], ["Ge", 0.625, 0.875, 0.2392], ["Ge", 0.875, 0.625, 0.2392], ["Ge", 0.0, 0.25, 0.1914], ["Ge", 0.25, 0.0, 0.1914], ["Ge", 0.0, 0.75, 0.1914], ["Ge", 0.25, 0.5, 0.1914], ["Ge", 0.5, 0.25, 0.1914], ["Ge", 0.75, 0.0, 0.1914], ["Ge", 0.5, 0.75, 0.1914], ["Ge", 0.75, 0.5, 0.1914], ["Ge", 0.125, 0.125, 0.1435], ["Ge", 0.375, 0.375, 0.1435], ["Ge", 0.125, 0.625, 0.1435], ["Ge", 0.375, 0.875, 0.1435], ["Ge", 0.625, 0.125, 0.1435], ["Ge", 0.875, 0.375, 0.1435], ["Ge", 0.625, 0.625, 0.1435], ["Ge", 0.875, 0.875, 0.1435], ["Ge", 0.9976, 0.0007, 0.0933], ["Ge", 0.2429, 0.2592, 0.0955], ["Ge", 0.0002, 0.4991, 0.0942], ["Ge", 0.2465, 0.7554, 0.0973], ["Ge", 0.4962, 0.0004, 0.0972], ["Ge", 0.7473, 0.2559, 0.0914], ["Ge", 0.5, 0.4987, 0.0957], ["Ge", 0.7421, 0.7568, 0.0949], ["Ge", 0.1219, 0.3765, 0.0408], ["Ge", 0.3729, 0.1319, 0.0538], ["Ge", 0.1322, 0.8806, 0.0459], ["Ge", 0.3618, 0.618, 0.0535], ["Ge", 0.6221, 0.3896, 0.0412], ["Ge", 0.8695, 0.1227, 0.0427], ["Ge", 0.6075, 0.8767, 0.0447], ["Ge", 0.877, 0.6369, 0.0513], ["Ge", 0.0153, 0.2267, 0.9953], ["Ge", 0.2407, 0.033, 0.0022], ["Ge", 0.019, 0.7377, 0.0034], ["Ge", 0.2289, 0.532, 0.9967], ["Ge", 0.5009, 0.2381, 0.0035], ["Ge", 0.7093, 0.0237, 0.9986], ["Ge", 0.4623, 0.7464, 0.0033], ["Ge", 0.7737, 0.5119, 0.9989], ["O", 0.4997, 0.7289, 0.7721], ["Hf", 0.3845, 0.6573, 0.9102], ["O", 0.0178, 0.716, 0.5608], ["O", 0.2191, 0.2585, 0.7869], ["O", 0.8844, 0.8492, 0.4991], ["O", 0.6194, 0.1702, 0.8051], ["Hf", 0.9786, 0.9597, 0.7671], ["O", 0.5374, 0.0408, 0.643], ["Hf", 0.5253, 0.0953, 0.7038], ["O", 0.9606, 0.2649, 0.5745], ["O", 0.1669, 0.1324, 0.5974], ["Be", 0.0754, 0.1297, 0.7128], ["Be", 0.9169, 0.9765, 0.6278], ["Hf", 0.4359, 0.9114, 0.7788], ["O", 0.6512, 0.3998, 0.8192], ["Be", 0.7686, 0.1867, 0.6564], ["Hf", 0.8241, 0.3549, 0.8353], ["Be", 0.6206, 0.1198, 0.5484], ["Be", 0.5074, 0.1521, 0.8352], ["Be", 0.4244, 0.7059, 0.6315], ["O", 0.8877, 0.4994, 0.5787], ["O", 0.8657, 0.6991, 0.6565], ["Be", 0.9542, 0.8442, 0.5526], ["O", 0.5032, 0.5751, 0.8654], ["O", 0.244, 0.7364, 0.5231], ["O", 0.3731, 0.0535, 0.7389], ["O", 0.2683, 0.8722, 0.8081], ["Be", 0.8982, 0.366, 0.9357], ["O", 0.5445, 0.2092, 0.5849], ["Be", 0.2743, 0.819, 0.8572], ["Be", 0.2603, 0.9891, 0.717], ["O", 0.2837, 0.6791, 0.8572], ["Hf", 0.8866, 0.4506, 0.7307], ["Hf", 0.5859, 0.9269, 0.8902], ["O", 0.2302, 0.6198, 0.5892], ["O", 0.9765, 0.2528, 0.9365], ["O", 0.8387, 0.1857, 0.8534], ["Be", 0.9902, 0.5856, 0.5608], ["O", 0.4043, 0.8442, 0.8925], ["O", 0.9484, 0.1112, 0.7264], ["O", 0.5153, 0.0861, 0.8934], ["O", 0.5956, 0.462, 0.5399], ["O", 0.1316, 0.128, 0.9798], ["O", 0.0213, 0.3151, 0.8452], ["O", 0.9085, 0.4803, 0.8011], ["O", 0.873, 0.4013, 0.9839], ["Hf", 0.9447, 0.6663, 0.8035], ["O", 0.5291, 0.4339, 0.662], ["Hf", 0.5048, 0.9027, 0.599], ["O", 0.5997, 0.643, 0.6938], ["O", 0.8181, 0.2904, 0.7658], ["Be", 0.4516, 0.1315, 0.6131], ["O", 0.3946, 0.4184, 0.5996], ["O", 0.7611, 0.6723, 0.8054], ["O", 0.1152, 0.5725, 0.668], ["O", 0.4899, 0.4712, 0.7646], ["Be", 0.8262, 0.1554, 0.7436], ["O", 0.1464, 0.0345, 0.7433], ["O", 0.6127, 0.1407, 0.9841], ["O", 0.6389, 0.9789, 0.5621], ["O", 0.3051, 0.3996, 0.6858], ["O", 0.4867, 0.2619, 0.7241], ["O", 0.8704, 0.9048, 0.587], ["Hf", 0.2548, 0.4433, 0.5621], ["O", 0.2417, 0.986, 0.6643], ["O", 0.0116, 0.9042, 0.6575], ["O", 0.6501, 0.7522, 0.8923], ["Be", 0.6555, 0.6744, 0.9339], ["O", 0.4308, 0.8244, 0.6556], ["Hf", 0.5801, 0.3756, 0.5994], ["Be", 0.3049, 0.8813, 0.9295], ["O", 0.4438, 0.7309, 0.5804], ["Hf", 0.0229, 0.7269, 0.6867], ["Be", 0.3404, 0.6676, 0.5541], ["O", 0.1073, 0.6216, 0.9812], ["O", 0.9618, 0.8411, 0.8239], ["O", 0.2809, 0.6511, 0.7634], ["O", 0.3875, 0.0304, 0.5804], ["O", 0.2892, 0.4678, 0.8229], ["O", 0.0592, 0.487, 0.5294], ["Be", 0.7253, 0.9537, 0.7519], ["Hf", 0.7268, 0.7643, 0.6817], ["O", 0.3364, 0.7787, 0.9675], ["O", 0.7496, 0.6744, 0.5411], ["O", 0.1745, 0.1064, 0.4958], ["O", 0.0742, 0.8018, 0.7488], ["Be", 0.8294, 0.425, 0.6285], ["O", 0.8528, 0.4388, 0.8956], ["O", 0.9298, 0.6227, 0.7351], ["Be", 0.8064, 0.0014, 0.9031], ["O", 0.4041, 0.2614, 0.9573], ["Hf", 0.6339, 0.3238, 0.7544], ["Be", 0.6389, 0.5155, 0.6738], ["Be", 0.2343, 0.1282, 0.6485], ["O", 0.7102, 0.5175, 0.6232], ["O", 0.145, 0.3634, 0.6064], ["O", 0.2842, 0.3178, 0.5178], ["Be", 0.1454, 0.8958, 0.6399], ["O", 0.8109, 0.866, 0.7289], ["Be", 0.7677, 0.5778, 0.5789], ["Hf", 0.4585, 0.4293, 0.83], ["O", 0.9302, 0.4101, 0.6667], ["O", 0.7996, 0.0444, 0.7792], ["O", 0.7512, 0.192, 0.5416], ["O", 0.3658, 0.6059, 0.6606], ["O", 0.7637, 0.5994, 0.9463], ["Be", 0.9408, 0.3866, 0.5516], ["O", 0.9321, 0.665, 0.8788], ["O", 0.4365, 0.2708, 0.856], ["O", 0.3707, 0.1843, 0.6546], ["Be", 0.2226, 0.786, 0.7619], ["Hf", 0.1221, 0.4038, 0.8029], ["Be", 0.8394, 0.2031, 0.5884], ["Be", 0.738, 0.9143, 0.5888], ["Be", 0.2231, 0.6381, 0.6444], ["Hf", 0.4305, 0.6104, 0.7298], ["O", 0.1945, 0.7693, 0.6617], ["Be", 0.8581, 0.5755, 0.9051], ["O", 0.104, 0.5858, 0.8119], ["O", 0.0486, 0.9502, 0.5323], ["O", 0.3068, 0.5301, 0.945], ["O", 0.1816, 0.8555, 0.8981], ["O", 0.5906, 0.9568, 0.7397], ["O", 0.3707, 0.5476, 0.5234], ["O", 0.3689, 0.9212, 0.4979], ["Hf", 0.0078, 0.8311, 0.8923], ["O", 0.7059, 0.1735, 0.7054], ["O", 0.7233, 0.9622, 0.9434], ["Hf", 0.3632, 0.1601, 0.9059], ["O", 0.3172, 0.0114, 0.9494], ["Hf", 0.1242, 0.391, 0.6746], ["O", 0.5578, 0.121, 0.5004], ["O", 0.1393, 0.2066, 0.6789], ["Hf", 0.2312, 0.0979, 0.8031], ["O", 0.5368, 0.6651, 0.9592], ["O", 0.7269, 0.9989, 0.862], ["Hf", 0.0151, 0.1534, 0.8743], ["Be", 0.3818, 0.287, 0.6897], ["O", 0.4017, 0.0607, 0.8227], ["Be", 0.1546, 0.7446, 0.566], ["O", 0.7124, 0.4479, 0.7147], ["O", 0.0505, 0.0587, 0.8183], ["O", 0.7555, 0.299, 0.6224], ["O", 0.2028, 0.146, 0.8739], ["Hf", 0.2205, 0.0144, 0.5533], ["Be", 0.0845, 0.242, 0.5934], ["Be", 0.2429, 0.605, 0.8141], ["O", 0.9419, 0.9991, 0.9018], ["O", 0.3093, 0.8538, 0.7283], ["O", 0.1827, 0.8708, 0.5888], ["O", 0.8476, 0.1014, 0.6291], ["Be", 0.3067, 0.8502, 0.6749], ["O", 0.8843, 0.3694, 0.5], ["O", 0.565, 0.8742, 0.8265], ["Hf", 0.6084, 0.7003, 0.8269], ["Be", 0.3946, 0.4654, 0.6506], ["Be", 0.7396, 0.0999, 0.8245], ["O", 0.6691, 0.8445, 0.6276], ["O", 0.9597, 0.8042, 0.9561], ["O", 0.0618, 0.3947, 0.7396]]}, "definitions": "The barrier for holes is the channel's valence edge less the insulator's, and that for electrons is the insulator's conduction edge less the channel's. By our own rule, the glass's valence edge passes over one filled level for every 20 anions, which in oxides usually puts it 0.2 to 0.7 eV under the highest, and with nitrogen can put it further. Its conduction edge passes over up to as many empty levels that are spread over fewer than ten atoms.", "run_times": ["r²SCAN and HSE06 on the channel's crystal in our DFT code (8 atoms): 44 s on 16 vCPUs (Intel Xeon).", "melt, quench and vibrations of the glass with PET-MAD, 6 runs (120 atoms): 1,316 to 4,186 s each on 4 vCPUs (AMD EPYC, Intel Xeon).", "r²SCAN relaxation of the glass in our DFT code, 6 runs (120 atoms): 196 to 1,055 s each on 16 vCPUs (AMD EPYC, Intel Xeon).", "levels of the glass in our DFT code, once with HSE06 and twice with dielectric-dependent PBE0, 6 runs (120 atoms): 458 to 954 s each on 16 vCPUs (AMD EPYC, Intel Xeon).", "melt and quench of the insulator on the channel with PET-MAD, 10 runs (248 atoms): 829 to 1,494 s each on 16 vCPUs (AMD EPYC, Intel Xeon).", "r²SCAN relaxation of the stack in our DFT code, 10 runs (248 atoms): 217 to 675 s each on 16 vCPUs (AMD EPYC, Intel Xeon)."]}